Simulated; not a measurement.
{"formula": "K3Na2InBr6", "space_group": "C2/m", "property": "relaxed structure and formation energy", "method": {"name": "r²SCAN+rVV10", "program": "dft"}, "notes": ["A learned potential took the relaxation's first steps, and DFT finished it. No distortion of lower symmetry was looked for, except any that an order of spins or orbitals brings, so the crystal may be unstable against one.", "The hull is built from a list of measured and predicted phases of these elements, in the same method. Most of those were relaxed by a learned potential and then loosely by DFT, which in a few left the potential's cell as it was.", "A label such as K1 counts that element's sites, in the structure's order.", "The formation energy is relative to bcc K, bcc Na, fcc In and solid Br₂.", "Our list of phases has no other structure of this formula, so none was compared.", "The gap of a halide in r²SCAN+rVV10 is typically 25 to 35% too narrow, by our tests."], "structure": {"cell": {"a": 19.425, "b": 4.475, "c": 9.029, "beta": 102.24}, "sites": [["K", "2a", 0, 0, 0], ["K", "4i", 0.3385, 0, 0.6634], ["Na", "4i", 0.3285, 0, 0.1573], ["In", "2c", 0, 0, 0.5], ["Br", "4i", 0.1702, 0, 0.6088], ["Br", "4i", 0.1716, 0, 0.0739], ["Br", "4i", 0.4881, 0, 0.2396]], "relaxed_in": "r²SCAN+rVV10", "before_relaxation": {"source": "a calculated one from the Alexandria database", "space_group": "C2/m", "cell": {"a": 19.93, "b": 4.586, "c": 9.212, "beta": 102.9}, "sites": [["K", "2a", 0, 0, 0], ["K", "4i", 0.3365, 0, 0.6659], ["Na", "4i", 0.3289, 0, 0.1587], ["In", "2c", 0, 0, 0.5], ["Br", "4i", 0.1691, 0, 0.6049], ["Br", "4i", 0.1722, 0, 0.0722], ["Br", "4i", 0.4902, 0, 0.2415]]}}, "values": {"formation_energy_eV_per_atom": -1.68, "energy_above_hull_meV_per_atom": 33, "cohesive_energy_eV_per_atom": 3.06, "band_gap_eV": 3.3, "gap_is_direct": false, "least_direct_gap_eV": 3.32, "density_g_per_cm3": 3.28, "volume_Å3_per_atom": 31.96, "magnetic_order": "none", "dimensions_of_bonding": 3, "is_polar": false, "nearest_neighbours_Å": {"Na–Br": 2.98, "K–Br": 3.15, "In–Br": 3.22}, "neighbours": {"K1": "6 Br (4 at 3.15 and 2 at 3.26 Å) [KBr₆ octahedron, angles 85 to 95°]", "K2": "6 Br (1 at 3.20, 1 at 3.29 and 4 at 3.30 Å) [KBr₆ octahedron, angles 84 to 95°]", "Na": "6 Br at 2.98 to 3.07 Å [NaBr₆ octahedron, angles 86 to 94°]", "In": "6 Br (4 at 3.22 and 2 at 3.24 Å) [InBr₆ octahedron, angles 82 to 98°]", "Br1": "2 Na at 3.07 Å, 3 K (1 at 3.20 and 2 at 3.30 Å) and 1 In at 3.24 Å", "Br2": "3 Na (1 at 2.98 and 2 at 3.06 Å) and 3 K (1 at 3.26 and 2 at 3.30 Å)", "Br3": "1 Na at 3.03 Å, 3 K (2 at 3.15 and 1 at 3.29 Å) and 2 In at 3.22 Å"}, "lowest_mixture_of_other_formulas": [{"formula": "KBr", "space_group": "Fm-3m", "share_of_atoms": 0.5, "formation_energy_eV_per_atom": -1.979, "structure_is_from": "the Materials Project"}, {"formula": "NaBr", "space_group": "Fm-3m", "share_of_atoms": 0.333, "formation_energy_eV_per_atom": -1.8, "structure_is_from": "the Materials Project"}, {"formula": "InBr", "space_group": "Cmcm", "share_of_atoms": 0.167, "formation_energy_eV_per_atom": -0.741, "structure_is_from": "the Materials Project"}], "energy_above_that_mixture_meV_per_atom": 33}, "notes_on_the_results": {"notes": ["Through its 6 Br, Na shares edges with 4 Na and 2 In. Through its 6 Br, In shares edges with 4 Na and 2 In. That count leaves out K.", "No moments survive from a start with parallel spins.", "The band gap is indirect, from the zone-boundary point k = (0, 0, 0.5) to the zone-boundary point k = (1, 0, −0.5). The least direct gap lies at the zone-boundary point k = (1, 0, −0.5). Here k is in the reciprocal axes of the conventional cell."], "on_the_method": {"known_error": "On compounds with a large volume per atom in our tests, it missed measured formation enthalpies by 0.06 eV per atom and volumes by 1.7% on average. Its competing phases and elements may have used any of our builds. Put on one zero, their energies agreed within 0.13 meV per atom in nine of ten, but about one magnetic run in fifty ended in another state."}}, "run_times": {"relaxation_and_ground_state": ["The learned potential PET-MAD, first guess at the structure, which DFT may not use (12 atoms): 15 s on 4 vCPUs (AMD EPYC).", "r²SCAN+rVV10 single point (12 atoms, 24 k-points, spin-polarised): 17 s on 4 vCPUs (Intel Xeon).", "r²SCAN+rVV10 relaxation, 2 runs (12 atoms): 7 s (108 k-points, 2 steps) and 9 s (24 k-points, 5 steps) on 16 vCPUs (Intel Xeon).", "r²SCAN+rVV10 single point with band energies (12 atoms, 24 k-points, bands at 79 k-points): 9 s on 16 vCPUs (Intel Xeon).", "r²SCAN+rVV10 single point with band energies (12 atoms, 24 k-points, bands at 21 k-points): 10 s on 4 vCPUs (Intel Xeon).", "Together these used 9.5 vCPU-minutes."]}}